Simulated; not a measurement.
{"formula": "La4Ge3S12", "space_group": "R3c", "property": "electronic permittivity and Born charges", "method": {"name": "HSE06 perturbation theory, with the ions held, on the structure from r²SCAN", "program": "dft", "known_error": "In our tests of HSE06 on 19 crystals without moments, the electronic permittivity was typically 2% from the measured one, and at worst 35% too low."}, "notes": ["The indices and the reflectance, at normal incidence, hold well below the gap and above the vibrations, and the polarisability is by Clausius and Mossotti's relation. A single permittivity is a mean over directions, and the single index and the reflectance follow from the mean electronic permittivity. The principal indices are listed lowest first, and the birefringence is their spread.", "Tensors have x along a and y in the plane of a and b, and a Born tensor is that of the atom at its site's listed position, with a row for each direction of the field. An element's sites are numbered in the structure's order.", "The structure's stability wasn't tested in HSE06.", "The remaining notes are on the crystal's structure and ground state.", "The gap in r²SCAN is typically 20 to 30% too narrow, by our tests."], "caution": "Some of these results are doubtful; see the notes after them.", "values": {"electronic_permittivity": 6.05, "refractive_index": 2.46, "principal_refractive_indices": [2.458, 2.458, 2.464], "birefringence": 0.006, "reflectance_below_the_gap": 0.178, "electronic_polarisability_Å3_per_formula_unit": 67.6, "electronic_permittivity_tensor": [[6.04, 0, 0], [0, 6.04, 0], [0, 0, 6.07]], "born_charges_e": [{"site": "La1", "mean": 3.98, "tensor": [[3.82, 0.25, 0], [-0.25, 3.82, 0], [0, 0, 4.31]]}, {"site": "La2", "mean": 4.27, "tensor": [[3.85, -0.5, -0.26], [0.01, 4.55, -0.21], [0.2, -0.48, 4.42]]}, {"site": "Ge", "mean": 3.0, "tensor": [[2.74, 0.65, -0.06], [0.39, 3.28, -0.16], [-0.16, -0.22, 2.98]]}, {"site": "S1", "mean": -2.26, "tensor": [[-2.17, -0.77, 0.33], [-0.9, -1.87, 0.05], [0.5, 0.07, -2.73]]}, {"site": "S2", "mean": -2.12, "tensor": [[-2.53, 0.04, -0.36], [0.02, -1.66, 0.04], [-0.33, -0.1, -2.16]]}, {"site": "S3", "mean": -2.24, "tensor": [[-2.71, -0.21, 0.43], [-0.06, -2.1, -0.01], [0.43, -0.01, -1.91]]}, {"site": "S4", "mean": -1.99, "tensor": [[-1.72, -0.21, -0.24], [-0.26, -2.21, -0.13], [-0.23, -0.11, -2.05]]}]}, "structure": {"cell": {"a": 19.599, "c": 8.142}, "sites": [["La", "6a", 0, 0, 0], ["La", "18b", 0.0032, 0.2311, 0.2056], ["Ge", "18b", 0.1462, 0.4667, 0.3222], ["S", "18b", 0.0633, 0.3946, 0.5182], ["S", "18b", 0.0857, 0.2011, 0.501], ["S", "18b", 0.1242, 0.0606, 0.7506], ["S", "18b", 0.1539, 0.3794, 0.1645]], "relaxed_in": "r²SCAN", "starting_structure": "a calculated one from the Materials Project"}, "ground_state": {"method": "r²SCAN", "program": "dft", "energy_above_hull_meV_per_atom": 0, "magnetic_order": "none"}, "notes_on_the_results": {"notes": ["Those differ slightly, which adds to the error of any difference between the runs, and can by itself fail a check.", "The field's k-mesh was a little too coarse. So HSE06's response is corrected by two thirds of the change that r²SCAN shows from that mesh to a converged one, since HSE06's electronic permittivity changed by about that share in our tests. Uncorrected, the mean electronic permittivity is 5.91."]}, "run_times": {"this_property": ["HSE06 single point (38 atoms, 5 k-points): 51 s on 16 vCPUs (AMD EPYC).", "HSE06 DFPT permittivity and Born charges with their ground state (38 atoms, 5 k-points): 24 min on 32 vCPUs (AMD EPYC).", "r²SCAN DFPT permittivity and Born charges with their ground state (38 atoms, 5 k-points): 2.4 min on 16 vCPUs (AMD EPYC).", "r²SCAN DFPT permittivity and Born charges with their ground state (38 atoms, 20 k-points, further k-points of its own for the field's response): 82 s on 16 vCPUs (AMD EPYC).", "Together these used 14 vCPU-hours."]}}